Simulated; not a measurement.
{"formula": "TbPO4", "space_group": "I4_1/amd", "property": "the elastic constants, and the bulk, shear and Young's moduli", "method": {"name": "small strains, starting from the crystal as relaxed in RPBE", "program": "our DFT code", "run_in": "RPBE", "as_run": ["Our DFT code strained the relaxed crystal, in RPBE."], "by_quantity": ["bulk modulus: RPBE, Hill's mean"], "in_general": "The cell is strained slightly along each independent direction, its atoms are relaxed, and the elastic constants are read from the stresses, in the ground state's own method and magnetic order. The moduli are Hill's means for a dense polycrystal at 0 K. They say how a perfect crystal gives at first, and nothing of when it yields or breaks. Our DFT code, VASP or ABINIT gives the forces and stresses, and our own scripts fit the constants to them. Outside our DFT code they also relax the atoms, and they correct VASP's stress for its cutoff.", "caveats": ["Our PAW files hold the 4f electrons of Tb in the core, as those of a trivalent ion, so its 4f moments and levels are left out unless a method treats that shell by name."]}, "notes": ["Our DFT code strained the relaxed crystal, in RPBE."], "caution": "Some of these results are doubtful; see the notes after them.", "values": {"bulk_modulus_in_GPa": 117, "shear_modulus_in_GPa": 54, "Young's_modulus_in_GPa": 141}, "structure": {"origin_choice": 2, "cell": {"a": 7.097, "c": 6.113}, "sites": [["Tb", "4a", 0, 0.75, 0.125], ["P", "4b", 0, 0.25, 0.375], ["O", "16h", 0, 0.0778, 0.2152]], "relaxed_in": "RPBE", "starting_structure": "a measured one from the Crystallography Open Database"}, "notes_on_the_results": {"notes": ["Elastic constants in GPa (atoms relaxed under strains of about 1%, x along a and y in the plane of a and b): C₁₁ = 203, C₁₂ = 22.7, C₁₃ = 83.6, C₃₃ = 330, C₄₄ = 61.7, C₆₆ = 17.1.", "A polycrystal, by Hill's mean: bulk modulus 117 GPa, shear modulus 54.1 GPa, Young's modulus 141 GPa, Poisson's ratio 0.30. The crystal is so anisotropic that the mean is only a rough guide, since Reuss's and Voigt's bounds put the shear modulus between 43.7 and 64.5 GPa."]}, "run_times": {"this_calculation": ["Our DFT code, RPBE relaxation in a fixed cell for the elastic constants, 4 runs (12 atoms, 5×5×5 k-mesh): from 10 s (4 steps) to 26 s (7 steps) on 4 vCPUs (AMD EPYC), summing to 72 s."]}}